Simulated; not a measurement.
{"formula": "ScPdPtGa", "space_group": "F-43m", "property": "pair of antisites", "of": {"defect": "Pd and Pt on each other's sites", "charge": 0}, "method": {"name": "r²SCAN supercell, relaxed in a fixed cell", "program": "dft", "known_error": "It wasn't checked against measurement; in our tests larger cells changed it by up to 0.52 eV, and may change it by more where the two atoms aren't neighbours or leave their sites."}, "notes": ["Two nearby atoms of unlike elements, from among Ga, Pd, Pt and Sc, were exchanged in a supercell of 64 atoms that repeats every 11.0 Å, and all atoms were relaxed in the fixed cell.", "The values leave out spin–orbit coupling."], "values": {"energy_to_exchange_two_nearby_atoms_eV": 0.18}, "structure": {"cell": {"a": 6.345}, "sites": [["Sc", "4a", 0, 0, 0], ["Pd", "4c", 0.25, 0.25, 0.25], ["Pt", "4d", 0.75, 0.75, 0.75], ["Ga", "4b", 0.5, 0.5, 0.5]], "relaxed_in": "r²SCAN", "starting_structure": "a calculated one from the Alexandria database"}, "ground_state": {"method": "r²SCAN", "program": "dft", "energy_above_hull_meV_per_atom": 36, "magnetic_order": "none"}, "notes_on_the_results": {"notes": ["The cheapest pair is Pd–Pt (3.17 Å), whose exchange takes 0.18 eV.", "The mean distance to the atoms that were nearest to each site goes from 2.75 to 2.74 Å with Pt on Pd's site (4 Sc and 4 Ga) and from 2.75 to 2.76 Å with Pd on Pt's site (4 Sc and 4 Ga).", "The swap is set against the supercell relaxed without it, which lies 0.13 eV under the undistorted crystal. A learned potential (PET-OMat) gave DFT its first guesses, and found no other low minimum by pushing the atoms around this pair, leaving aside any in which it goes back. Also relaxed: Ga–Sc (3.17 Å), 0.54 eV higher. That comparison is only on the relaxation's coarser k-points. Further pairs were relaxed only with that potential, which puts Ga–Pt (2.75 Å), Pd–Sc (2.75 Å) and Pt–Sc (2.75 Å) higher, though it can misrank them, but can't rule out Ga–Pd (2.75 Å)."]}, "run_times": {"this_property": ["The learned potential PET-OMat, relaxations of a supercell with an antisite pair (64 atoms, 6 defect positions): 26 s on 16 vCPUs (Intel Xeon).", "r²SCAN relaxation in a fixed cell, 3 runs (64 atoms, 3×3×3 k-mesh): from 58 s (5 steps) to 1.9 min (9 steps) on 16 vCPUs (AMD EPYC), summing to 4.1 min.", "r²SCAN single point, 6 runs (64 atoms): from 59 s (3×3×3 k-mesh, spin-polarised) to 5.7 min (6×6×6 k-mesh) on 16 vCPUs, summing to 16 min.", "r²SCAN single point, 2 runs (4 atoms): 4 s (432 k-points) and 14 s (3,456 k-points) on 4 vCPUs.", "Together these used 5.4 vCPU-hours.", "Its runs, timed or not, include those on the perfect crystal."]}}